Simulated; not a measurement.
{"formula": "Ga2O3", "space_group": "Pbcn", "property": "point defect", "of": {"defect": "S on O's site", "site": ["O", "8d", 0.1538, 0.3925, 0.3971]}, "method": {"name": "DD-RSH-CAM supercell at one k-point, with the atoms held where r²SCAN left them after a search in PBEsol, and corrected for its size", "program": "VASP 6.6.1, with our DFT code for the band gap and the permittivities, and pydefect 0.10.1 for the correction"}, "notes": ["No charge more positive than +4 was calculated, though it may reach one, so a level may be missing. An electron that might trap itself beside it wasn't sought. Only the nearest neighbours are listed, so longer bonds may be left out.", "In our tests on nine oxides of Zn, Cd or main-group metals, DD-RSH-CAM's gap was always wider than the measured one, by 0.7 eV on average. So this gap may be too wide, and levels may lie nearer one edge or both than is given.", "The remaining notes are on the crystal's structure and ground state.", "The gap in r²SCAN is typically 20 to 30% too narrow, by our tests."], "caution": "Some of these results are doubtful; see the notes after them.", "values": {"host_band_gap_eV": 5.45, "stable_charges": [4, 2, 0], "further_charges_may_be_stable": true, "transition_levels": [{"charges": "+4/+2", "above_valence_band_eV": 2.52, "below_conduction_band_eV": 2.92}, {"charges": "+2/0", "above_valence_band_eV": 2.69, "below_conduction_band_eV": 2.75}]}, "structure": {"cell": {"a": 7.351, "b": 4.996, "c": 5.11}, "sites": [["Ga", "8d", 0.1138, 0.2473, 0.0286], ["O", "4c", 0, 0.9525, 0.25], ["O", "8d", 0.1538, 0.3925, 0.3971]], "relaxed_in": "r²SCAN", "starting_structure": "a calculated one from the Materials Cloud three-dimensional crystals database, as copied in the data set Massive Atomic Diversity"}, "ground_state": {"method": "r²SCAN", "program": "our DFT code", "energy_above_hull_meV_per_atom": 77, "magnetic_order": "none"}, "notes_on_the_results": {"notes": ["Charges from +4 to −2 were calculated, in a supercell of 80 atoms whose images lie 10.0 Å apart. There, at one mean-value k-point, away from Γ, VASP relaxed 24 defect structures with PBEsol, and then, with r²SCAN, the best at each charge that the defect held. A relaxation stops, often at its first step in the second functional, once it is predicted to gain under 4 meV more in the first or 8 meV in the second, and that gain is counted. One that runs out of steps may have up to 50 meV left. The size correction (after Kumagai and Oba) uses a static permittivity of 13.2 to 19.3 by axis. Of two sites it is on the one that is lowest at a charge of 0, by 0.58 eV in PBEsol. Its other charges were started only there, and on another site its levels may differ.", "VASP then ran DD-RSH-CAM on five of the defect's structures and on the perfect cell, with the atoms held. Those are the states that were stable in r²SCAN or might become so, and the hybrid hasn't tested any other charge. The valence-band top is the perfect cell's highest level, moved by r²SCAN's step from its k-point to the true top, and the gap of 5.4 eV is DD-RSH-CAM's by our DFT code. DD-RSH-CAM's share of exact exchange falls from 100% at short range to 24% at long range, which is the inverse of the crystal's electronic permittivity, and is half way between at 0.3 Å.", "As the Fermi level rises through the gap, the defect's charge goes from +4 to +2, then 0. (+4/+2) lies 2.52 eV above the valence-band top and 2.92 eV below the conduction-band bottom. It takes more than one electron at once (negative U), and there the charge +3 lies 1.31 eV higher. (+2/0) lies 2.69 eV above the valence-band top and 2.75 eV below the conduction-band bottom. It takes more than one electron at once (negative U), and there the charge +1 lies 0.54 eV higher. No negative state was found to be stable in the gap.", "Counting from the valence-band top, the study from r²SCAN's energies, in HSE06's gap of 4.3 eV, has (+4/+2) at 1.47 eV; (+2/0) at 1.82 eV. That puts (+4/+2) 2.82 eV and (+2/0) 2.48 eV below HSE06's conduction-band bottom.", "At a charge of 0, it has 4 Ga at 2.17 to 2.26 Å, where O had 4 Ga at 1.94 to 2.13 Å. At a charge of +2, it has 1 O at 1.69 Å and 1 Ga at 2.15 Å, where O had 4 Ga at 1.94 to 2.13 Å (of which 3 Ga are now 2.27 to 2.91 Å away), and lies 0.6 Å off the site. At a charge of +4, it has 2 O at 1.56 to 1.61 Å and 1 Ga at 2.23 Å, where O had 4 Ga at 1.94 to 2.13 Å (of which 3 Ga are now 2.48 to 2.82 Å away), and lies 1.0 Å off the site, and one Ga atom has moved 1.1 Å off its site.", "At a charge of +4, DD-RSH-CAM leaves a force of 1.6 eV/Å, net of any in the perfect cell, on an atom, so that state might gain up to some tenths of an eV by relaxing.", "The remaining notes are on the crystal's structure and ground state.", "The crystal lies 77 meV per atom above another structure of this formula, a measured one (COD 2004987) in space group C2/m."], "on_the_method": {"known_error": "This sort of defect wasn't checked systematically, but donors' levels deeper than 0.1 eV were 0.4 eV from measured ones on average, and anion vacancies' 0.2 eV."}}, "run_times": {"this_property": ["Our DFT code, r²SCAN DFPT permittivity and Born charges with their ground state (20 atoms, 75 k-points, further k-points of its own for the field's response): 19 s on 16 vCPUs (AMD EPYC).", "Our DFT code, RPA@r²SCAN dielectric matrix at one q-point with its ground state (20 atoms, 4 k-points, 783 empty bands, 150 eV screening cutoff): 21 s on 16 vCPUs (AMD EPYC).", "Our DFT code, DD-RSH-CAM single point (20 atoms, 36 k-points): 53 s on 16 vCPUs (Intel Xeon Platinum 8375C).", "Our DFT code, DD-RSH-CAM's screened stand-in single point with band energies (20 atoms, 36 k-points, bands at 4 k-points): 62 s on 16 vCPUs (AMD EPYC).", "Our DFT code, r²SCAN single point (20 atoms, 75 k-points): 8 s on 4 vCPUs (AMD EPYC).", "Our DFT code, HSE06 single point with band energies (20 atoms, 36 k-points, bands at 4 k-points): 67 s on 16 vCPUs (AMD EPYC).", "Our DFT code, r²SCAN single point with band energies (20 atoms, 96 k-points, bands at 4 k-points): 11 s on 4 vCPUs (AMD EPYC).", "Our DFT code, r²SCAN DFPT Γ-point phonons, permittivity and Born charges with their ground state (20 atoms, 75 k-points, further k-points of its own for the field's response): 37 s on 16 vCPUs (AMD EPYC).", "pydefect, finite-size charge corrections, 28 runs: 2 to 3 s each on 4 vCPUs (AMD EPYC), summing to 69 s.", "Its runs, timed or not, include those on the perfect crystal, and the semilocal search for the defect's structures."]}}